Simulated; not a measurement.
{"formula": "MgPt3", "space_group": "I4/mmm", "property": "relaxed structure and formation energy", "method": {"name": "r²SCAN", "program": "our DFT code", "known_error": "On alloys and other crystals with few anions or none in our tests, it missed measured formation enthalpies by 0.05 eV per atom and volumes by 1.5% on average. Its competing phases and elements may have used any of our builds. Put on one zero, their energies agreed within 0.13 meV per atom in nine of ten, but about one magnetic run in fifty ended in another state."}, "notes": ["A learned potential took the relaxation's first steps, and DFT finished it. No distortion of lower symmetry was looked for, except any that an order of spins or orbitals brings, so the crystal may be unstable against one.", "The values with spin–orbit coupling rest on a further run, with no atom moved. All the others leave it out. In our tests on six compounds, our DFT code and VASP differed by 0.01 eV per atom on average in the coupling's effect on the formation energy.", "The hull is built from a list of measured and predicted phases of these elements, in the same method. Most of those were relaxed by a learned potential and then loosely by DFT, which in a few left the potential's cell as it was.", "In our tests the cohesive energies of 22 transition metals missed by 0.4 eV per atom on average, and a compound carries its elements' errors in proportion.", "The states at the Fermi level are averaged over about 0.1 eV.", "A label such as Pt1 counts that element's sites, in the structure's order.", "The formation energy is relative to hcp Mg and fcc Pt."], "values": {"formation_energy_eV_per_atom": -0.599, "energy_above_hull_meV_per_atom": 26, "cohesive_energy_eV_per_atom": 5.29, "band_gap_eV": 0.0, "states_at_fermi_level_per_eV_per_atom": 0.75, "unenhanced_sommerfeld_coefficient_mJ_per_K2_per_mol_of_atoms": 1.77, "density_g_per_cm3": 16.62, "volume_Å3_per_atom": 15.23, "magnetic_order": "none", "formation_energy_with_spin_orbit_eV_per_atom": -0.57, "band_gap_with_spin_orbit_eV": 0.0, "states_at_fermi_level_with_spin_orbit_per_eV_per_atom": 0.75, "dimensions_of_bonding": 3, "is_polar": false, "nearest_neighbours_Å": {"Mg–Pt": 2.76, "Pt–Pt": 2.77}, "neighbours": {"Mg": "12 Pt (4 at 2.76 and 8 at 2.80 Å) [cuboctahedron]", "Pt1": "4 Mg at 2.76 Å and 8 Pt (4 at 2.77 and 4 at 2.80 Å) [cuboctahedron]", "Pt2": "8 Pt (4 at 2.78 and 4 at 2.80 Å) and 4 Mg at 2.80 Å [cuboctahedron]", "Pt3": "8 Pt (4 at 2.77 and 4 at 2.78 Å) and 4 Mg at 2.80 Å [cuboctahedron]"}, "shortest_distances_of_other_pairs_Å": {"Mg–Mg": 3.84}, "lowest_mixture_of_other_formulas": [{"formula": "Mg3Pt7", "space_group": "C2/m", "share_of_atoms": 0.625, "formation_energy_eV_per_atom": -0.665, "structure_is_from": "Alexandria"}, {"formula": "MgPt5", "space_group": "Cmmm", "share_of_atoms": 0.375, "formation_energy_eV_per_atom": -0.439, "structure_is_from": "Alexandria"}], "energy_above_that_mixture_meV_per_atom": -19}, "measured": ["Measured on MgPt3 (Pm-3m): formation enthalpy -178 kJ/mol, or -0.461 eV per atom (at 298 K, by solution calorimetry).", "Measured on MgPt3 (Pm-3m): formation enthalpy -178 kJ/mol (at 298 K, by solution calorimetry).", "Measured on MgPt3 (P4/mmm): volume 14.00 Å³/atom (diffraction)."], "structure": {"cell": {"a": 3.953, "c": 15.592}, "sites": [["Mg", "4e", 0, 0, 0.1231], ["Pt", "4c", 0, 0.5, 0], ["Pt", "4d", 0, 0.5, 0.25], ["Pt", "4e", 0, 0, 0.3758]], "relaxed_in": "r²SCAN", "before_relaxation": {"source": "a calculated one from the Alexandria database", "space_group": "I4/mmm", "cell": {"a": 3.987, "c": 15.71}, "sites": [["Mg", "4e", 0, 0, 0.1232], ["Pt", "4c", 0, 0.5, 0], ["Pt", "4d", 0, 0.5, 0.25], ["Pt", "4e", 0, 0, 0.3757]]}}, "notes_on_the_results": {"notes": ["The crystal lies 26 meV per atom above another structure of this formula, one from the Materials Project in space group Pm-3m. That structure has a formation energy of −0.625 eV per atom and 15.2 Å³ per atom, and is listed with 4 atoms in its primitive cell. On its own mesh of k-points, that structure's gap is zero in r²SCAN. The Materials Project or the COD lists a sample in that space group.", "The relaxed crystal is itself among the listed phases, one built by analogy with a form of MgPd₃.", "No lower state came from starting with parallel or opposed spins."]}, "run_times": {"relaxation_and_ground_state": ["The learned potential PET-MAD, first guess at the structure, which DFT may not use (8 atoms): 13 s on 4 vCPUs (Intel Xeon).", "Our DFT code, r²SCAN single point, 11 runs (8 atoms): from 7 s (64 k-points, spin-polarised) to 35 s (243 k-points, spin-polarised, light settings) on 4 vCPUs (Intel Xeon), summing to 3.0 min.", "Our DFT code, r²SCAN relaxation (8 atoms, 400 k-points, 5 steps): 27 s on 4 vCPUs (Intel Xeon).", "Our DFT code, r²SCAN single point with band energies (8 atoms, 400 k-points, bands at 172 k-points): 35 s on 4 vCPUs (Intel Xeon).", "Our DFT code, r²SCAN single point with density of states (8 atoms, 144 k-points, 1,152-point k-mesh for the density of states): 22 s on 4 vCPUs (Intel Xeon).", "Our DFT code, r²SCAN+SOC single point with density of states (8 atoms, 144 k-points, 1,152-point k-mesh for the density of states): 16 s on 16 vCPUs (Intel Xeon).", "Together these used 23 vCPU-minutes."]}}